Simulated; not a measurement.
{"formula": "UOsB4", "space_group": "Cmmm", "property": "relaxed structure and formation energy", "method": {"name": "r²SCAN", "program": "our DFT code", "known_error": "On compounds of Pa to Cm in our tests, with or without rVV10, it missed over 50 measured formation enthalpies by 0.07 to 0.08 eV per atom and 147 volumes by 2.2% on average."}, "notes": ["A learned potential took the relaxation's first steps, and DFT finished it. No distortion of lower symmetry was looked for, except any that an order of spins or orbitals brings, so the crystal may be unstable against one.", "The values with spin–orbit coupling rest on a further run, with no atom moved and the spins started along c. All the others leave it out. With Pa to Cm we haven't tested the coupling's effect on the formation energy, which can differ much between functionals.", "The hull is built from a list of measured and predicted phases of these elements, in the same method. Most of those were relaxed by a learned potential and then loosely by DFT, which in a few left the potential's cell as it was.", "In our tests the cohesive energies of 22 transition metals missed by 0.4 eV per atom on average, and a compound carries its elements' errors in proportion.", "In our tests the cohesive energies of Th to Cm missed by up to 1 eV per atom.", "The states at the Fermi level are averaged over about 0.1 eV.", "A label such as B1 counts that element's sites, in the structure's order.", "A partly filled 5f shell has several states in r²SCAN, and a calculation can end in one that is up to 0.1 eV per atom above the lowest, with another gap and another ranking of the magnetic orders. In our tests, r²SCAN's volumes for metals with moments on uranium ran from 4% too small to 7% too large.", "The moments on uranium are the spins alone, without the orbital moment, which opposes the spin and is usually as large or larger. The real moments on uranium, and their order, may be quite different, and in many such metals they vanish.", "Uranium has no stable isotope, so this crystal is radioactive.", "DFT can miss strong correlation in the 5f bands of uranium, so the real states at the Fermi level may be quite different.", "r²SCAN can give a metal moments that are too large, or that the real one lacks, and can choose the wrong order."], "caution": "Some of these results are doubtful; see the notes after them.", "values": {"formation_energy_eV_per_atom": -0.53, "energy_above_hull_meV_per_atom": 0, "cohesive_energy_eV_per_atom": 6.92, "band_gap_eV": 0.0, "states_at_fermi_level_per_eV_per_atom": 0.45, "unenhanced_sommerfeld_coefficient_mJ_per_K2_per_mol_of_atoms": 1.06, "density_g_per_cm3": 12.7, "volume_Å3_per_atom": 10.27, "magnetic_order": "antiferromagnetic", "kind_of_order_is_decided_in_this_method": true, "net_moment_μB_per_formula_unit": 0.0, "formation_energy_with_spin_orbit_eV_per_atom": -0.549, "band_gap_with_spin_orbit_eV": 0.0, "states_at_fermi_level_with_spin_orbit_per_eV_per_atom": 0.49, "dimensions_of_bonding": 3, "is_polar": false, "nearest_neighbours_Å": {"B–B": 1.74, "Os–B": 2.25, "U–B": 2.64}, "neighbours": {"U": "14 B at 2.64 to 2.76 Å, 4 Os (2 at 2.96 and 2 at 3.16 Å) and 5 U (2 at 3.55 and 3 at 3.79 Å)", "Os": "10 B (2 at 2.25, 4 at 2.34 and 4 at 2.42 Å), 1 Os at 2.79 Å and 4 U (2 at 2.96 and 2 at 3.16 Å)", "B1": "3 B (1 at 1.78 and 2 at 1.89 Å), 2 Os at 2.25 Å and 4 U at 2.74 Å", "B2": "3 B (1 at 1.74 and 2 at 1.75 Å), 4 Os at 2.42 Å and 2 U at 2.64 Å", "B3": "3 B (1 at 1.75, 1 at 1.77 and 1 at 1.89 Å), 2 Os at 2.34 Å and 4 U (2 at 2.73 and 2 at 2.76 Å)"}, "lowest_mixture_of_other_formulas": [{"formula": "UOsB3", "space_group": "P6_3/mmc", "share_of_atoms": 0.476, "formation_energy_eV_per_atom": -0.532, "structure_is_by_analogy": true}, {"formula": "UB4", "space_group": "P4/mbm", "share_of_atoms": 0.357, "formation_energy_eV_per_atom": -0.564, "structure_is_from": "the Materials Project"}, {"formula": "Os3B4", "space_group": "P6_3/mmc", "share_of_atoms": 0.167, "formation_energy_eV_per_atom": -0.278, "structure_is_from": "our own calculations"}], "energy_above_that_mixture_meV_per_atom": -30}, "structure": {"cell": {"a": 7.351, "b": 9.446, "c": 3.55}, "sites": [["U", "4i", 0, 0.2004, 0], ["Os", "4g", 0.3104, 0, 0], ["B", "4h", 0.1213, 0, 0.5], ["B", "4j", 0, 0.4078, 0.5], ["B", "8q", 0.2227, 0.3411, 0.5]], "relaxed_in": "r²SCAN", "before_relaxation": {"source": "a calculated one from the Materials Project", "space_group": "Cmmm", "cell": {"a": 7.362, "b": 9.458, "c": 3.549}, "sites": [["U", "4i", 0, 0.2001, 0], ["Os", "4g", 0.3094, 0, 0], ["B", "4h", 0.1208, 0, 0.5], ["B", "4j", 0, 0.4077, 0.5], ["B", "8q", 0.2226, 0.3411, 0.5]]}}, "repeats": [{"of": "relaxation and ground state", "report": ["VASP relaxed UOsB₄ again in r²SCAN, from our DFT code's structure but with its own starting spins, with VASP's own PAW files and energies of the elements. Our DFT code's values are in brackets.", "It has space group Cmmm, with a = 7.349 Å (7.351 Å), b = 9.446 Å (9.446 Å), c = 3.547 Å (3.550 Å), and no atom shifted by more than 0.002 Å within the cell.", "Formation energy: −0.544 eV per atom (−0.530).", "Volume: 10.26 Å³ per atom (10.27).", "Gap: 0.00 eV (0.00).", "Net moment: 0.00 μB per formula unit (0.00).", "Largest site moment: 1.52 μB (1.52).", "Magnetism: antiferromagnetic, with no net moment. Spins are parallel out to 3.55 Å, and opposed in 1/3 of the U–U pairs at 3.79 Å and in 1/3 at 5.19 Å. The spins form (110) layers 2.3 to 3.5 Å apart, two up and two down. The moments within atomic spheres, whose radii are about 0.4 of each atom's shortest bond and so grow with it, are U ±1.52 μB.", "This is the lowest state found from 13 collinear starts. On the structure relaxed from parallel spins, rougher runs with fewer k-points give the states these energies in meV per U, by the share of U–U pairs that are opposed: this order (none at 3.54 Å, none at 3.78 Å and half at 3.80 Å), −9.1; parallel, 0; none at 3.54 Å, all at 3.78 Å and none at 3.80 Å, +4.8; none at 3.54 Å, all at 3.78 Å and all at 3.80 Å, +13.8; all at 3.54 Å, none at 3.78 Å and none at 3.80 Å, +15.8. With each relaxed and with the full k-points, this state lies 7.4 meV per U below parallel spins. The list leaves out further states, from +18.9 up."], "run_times": {"this_calculation": ["The learned potential PET-OMat, finite-difference Hessian to precondition DFT's relaxation, 5 runs: from 7 s (12 atoms) to 10 s (24 atoms) on 4 vCPUs (Intel Xeon), summing to 42 s."]}}], "notes_on_the_results": {"notes": ["The formation energy is relative to α-U, hcp Os and α-rhombohedral B.", "Another structure of this formula, one built by analogy with a form of PuOsB₄, in space group Pbam, lies 3 meV per atom above the crystal, which counts as a tie, and has nearly the same volume.", "The relaxed crystal is itself among the listed phases, one from the Materials Project, and the Materials Project or the COD lists a sample in its space group.", "In its magnetic order, a distortion shifts atoms by up to 0.01 Å, which is averaged out in the structure that is given."]}, "run_times": {"relaxation_and_ground_state": ["Our DFT code, r²SCAN single point, 2 runs (12 atoms): 13 s (80 k-points, spin-polarised) and 17 s (384 k-points, light settings) on 4 vCPUs (AMD EPYC).", "Our DFT code, r²SCAN single point, 19 runs (spin-polarised): from 18 s (24 atoms, 192 k-points, light settings) to 2.6 min (24 atoms, 432 k-points) on 16 vCPUs (AMD EPYC), summing to 13 min.", "Our DFT code, r²SCAN relaxation, 3 runs (spin-polarised): from 91 s (24 atoms, 150 k-points, 8 steps) to 4.5 min (24 atoms, 144 k-points, 10 steps) on 16 vCPUs (AMD EPYC), summing to 7.6 min.", "Our DFT code, r²SCAN single point with band energies (24 atoms, 432 k-points, bands at 270 k-points, spin-polarised): 2.6 min on 16 vCPUs (AMD EPYC).", "Our DFT code, r²SCAN single point with density of states (24 atoms, 80 k-points, 640-point k-mesh for the density of states, spin-polarised): 70 s on 16 vCPUs (AMD EPYC).", "Our DFT code, r²SCAN+SOC single point with density of states (24 atoms, 80 k-points, 640-point k-mesh for the density of states): 9.2 min on 16 vCPUs (AMD EPYC).", "Together these used 9.1 vCPU-hours."]}}